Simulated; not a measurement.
{"formula": "Mn2Co2Ir2GaAl", "space_group": "P-4m2", "property": "relaxed structure and formation energy", "method": {"name": "r²SCAN", "program": "dft", "known_error": "On magnetic metals in our tests, it missed measured formation enthalpies by 0.08 eV per atom and volumes by 2% on average. Its competing phases and elements may have used any of our builds. Put on one zero, their energies agreed within 0.13 meV per atom in nine of ten, but about one magnetic run in fifty ended in another state."}, "notes": ["A learned potential took the relaxation's first steps, and DFT finished it. No distortion of lower symmetry was looked for, except any that an order of spins or orbitals brings, so the crystal may be unstable against one.", "The values with spin–orbit coupling rest on a further run, with no atom moved and the spins started along c. All the others leave it out.", "The hull is built from a list of measured and predicted phases of these elements, in the same method. Most of those were relaxed by a learned potential and then loosely by DFT, which in a few left the potential's cell as it was.", "In our tests the cohesive energies of 22 transition metals missed by 0.4 eV per atom on average, and a compound carries its elements' errors in proportion.", "The states at the Fermi level are averaged over about 0.1 eV.", "A label such as Mn1 counts that element's sites, in the structure's order.", "Our list of phases has no other structure of this formula, so none was compared.", "r²SCAN puts the magnetic metals Cr, Fe and Co too low in energy beside many of their compounds, so one that has been made can seem unstable, most of all where that element is among its competing phases. In our tests, the formation energies of CoSb, Co₂P, Zr₂Co, HfCo₂, FeGe, FeSi and Cr₃Si lay about 0.1 to 0.2 eV per atom above measured ones, but those of Pt's alloys with Cr or Fe (CrPt₃, FePt, FePt₃ and Fe₃Pt) lay about as far below.", "r²SCAN can give a metal moments that are too large, or that the real one lacks, and can choose the wrong order."], "caution": "Some of these results are doubtful; see the notes after them.", "values": {"formation_energy_eV_per_atom": -0.501, "energy_above_hull_meV_per_atom": 11, "cohesive_energy_eV_per_atom": 5.07, "band_gap_eV": 0.0, "states_at_fermi_level_per_eV_per_atom": 0.29, "unenhanced_sommerfeld_coefficient_mJ_per_K2_per_mol_of_atoms": 0.69, "density_g_per_cm3": 11.26, "volume_Å3_per_atom": 13.07, "magnetic_order": "antiferromagnetic", "kind_of_order_is_decided_in_this_method": true, "net_moment_μB_per_formula_unit": 0.0, "formation_energy_with_spin_orbit_eV_per_atom": -0.492, "band_gap_with_spin_orbit_eV": 0.0, "states_at_fermi_level_with_spin_orbit_per_eV_per_atom": 0.31, "dimensions_of_bonding": 3, "is_polar": false, "nearest_neighbours_Å": {"Ir–Al": 2.56, "Mn–Ir": 2.56, "Co–Ga": 2.57, "Mn–Co": 2.57}, "neighbours": {"Mn1": "4 Co at 2.57 Å, 4 Ir at 2.58 Å, 4 Ga at 2.97 Å and 2 Al at 2.97 Å", "Mn2": "4 Ir at 2.56 Å, 4 Co at 2.57 Å, 4 Al at 2.97 Å and 2 Ga at 2.97 Å", "Co": "4 Mn at 2.57 Å, 2 Al at 2.57 Å, 2 Ga at 2.57 Å and 6 Ir (1 at 2.95, 4 at 2.97 and 1 at 2.99 Å)", "Ir": "4 Mn (2 at 2.56 and 2 at 2.58 Å), 2 Al at 2.56 Å, 2 Ga at 2.58 Å and 6 Co (1 at 2.95, 4 at 2.97 and 1 at 2.99 Å)", "Ga": "4 Co at 2.57 Å, 4 Ir at 2.58 Å and 6 Mn at 2.97 Å", "Al": "4 Ir at 2.56 Å, 4 Co at 2.57 Å and 6 Mn at 2.97 Å"}, "lowest_mixture_of_other_formulas": [{"formula": "MnCoIrGa", "space_group": "F-43m", "share_of_atoms": 0.4, "formation_energy_eV_per_atom": -0.406, "structure_is_from": "OQMD"}, {"formula": "MnIr6Al5", "space_group": "Cmmm", "share_of_atoms": 0.3, "formation_energy_eV_per_atom": -0.962, "structure_is_from": "Alexandria"}, {"formula": "Mn2Co", "space_group": "I4/mmm", "share_of_atoms": 0.115, "formation_energy_eV_per_atom": -0.227, "structure_is_from": "our own calculations"}, {"formula": "Mn4Co11Ga5", "space_group": "R-3m", "share_of_atoms": 0.1, "formation_energy_eV_per_atom": -0.213, "structure_is_by_analogy": true}, {"formula": "MnCo2", "space_group": "Cmmm", "share_of_atoms": 0.085, "formation_energy_eV_per_atom": -0.151, "structure_is_from": "our own calculations"}], "energy_above_that_mixture_meV_per_atom": 11}, "structure": {"cell": {"a": 4.194, "c": 5.942}, "sites": [["Mn", "1a", 0, 0, 0], ["Mn", "1c", 0.5, 0.5, 0.5], ["Co", "2g", 0, 0.5, 0.2504], ["Ir", "2g", 0, 0.5, 0.7473], ["Ga", "1b", 0.5, 0.5, 0], ["Al", "1d", 0, 0, 0.5]], "relaxed_in": "r²SCAN", "before_relaxation": {"source": "a calculated one from the Open Quantum Materials Database", "space_group": "P-4m2", "cell": {"a": 4.175, "c": 5.906}, "sites": [["Mn", "1a", 0, 0, 0], ["Mn", "1c", 0.5, 0.5, 0.5], ["Co", "2g", 0, 0.5, 0.2513], ["Ir", "2g", 0, 0.5, 0.7454], ["Ga", "1b", 0.5, 0.5, 0], ["Al", "1d", 0, 0, 0.5]]}}, "notes_on_the_results": {"notes": ["The formation energy is relative to antiferromagnetic δ-Mn (lower in r²SCAN than its usual form), ferromagnetic fcc Co (lower in r²SCAN than its usual form), fcc Ir, α-Ga and fcc Al.", "In its magnetic order, a distortion strains the crystal by up to 0.4% and shifts atoms by up to 0.03 Å, which is averaged out in the structure that is given.", "Its electrons could fill whole bands, but these overlap the next by at least 1.33 eV."]}, "run_times": {"relaxation_and_ground_state": ["The learned potential PET-OMat, first guess at the structure, which DFT may not use (8 atoms): 7 s on 4 vCPUs (AMD EPYC).", "r²SCAN single point, 8 runs (8 atoms, spin-polarised): from 11 s (96 k-points) to 40 s (864 k-points) on 4 vCPUs (AMD EPYC), summing to 2.9 min.", "r²SCAN single point, 9 runs (16 atoms, spin-polarised): from 14 s (250 k-points, light settings) to 41 s (245 k-points, light settings) on 16 vCPUs (AMD EPYC), summing to 3.5 min.", "r²SCAN relaxation, 3 runs (spin-polarised): from 14 s (8 atoms, 392 k-points, 5 steps) to 65 s (16 atoms, 200 k-points, 6 steps) on 16 vCPUs (AMD EPYC), summing to 2.2 min.", "r²SCAN single point with band energies (16 atoms, 420 k-points, bands at 299 k-points, spin-polarised): 96 s on 16 vCPUs (AMD EPYC).", "r²SCAN single point with density of states (16 atoms, 96 k-points, 768-point k-mesh for the density of states, spin-polarised): 44 s on 16 vCPUs (AMD EPYC).", "r²SCAN+SOC single point with density of states (16 atoms, 96 k-points, 768-point k-mesh for the density of states): 2.1 min on 16 vCPUs (AMD EPYC).", "Together these used 2.9 vCPU-hours."]}}